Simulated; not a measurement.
{"formula": "Sr9Cu2Zn4O14", "space_group": "C2/m", "property": "point defect", "of": {"defect": "Zn vacancy", "site": ["Zn", "4i", 0.3899, 0, 0.7972]}, "method": {"name": "HSE06 supercell at one k-point, with the atoms held where r²SCAN left them after a search in PBEsol, and corrected for its size", "program": "VASP 6.6.1, with our DFT code for the band gap and the permittivities, and pydefect 0.10.1 for the correction", "known_error": "This sort of defect wasn't checked systematically, but donors' levels deeper than 0.1 eV were 0.3 eV from measured ones on average, and anion vacancies' 0.5 eV; it binds localised holes less deeply than our study in r²SCAN, by up to 2 eV in the widest gaps."}, "notes": ["At a charge of 0 or above, the vacancy's holes can bond the anions around it in many ways. So further starting structures brought those anions together, or moved one towards the empty site. The most promising new structures, if any, were also relaxed in r²SCAN, and count where it finds them clearly lower. A still lower one isn't ruled out.", "Only the nearest neighbours are listed, so longer bonds may be left out.", "The remaining notes are on the crystal's structure and ground state.", "r²SCAN binds monovalent Cu in oxides too weakly against divalent Cu and the metal, by about 0.1 eV for each Cu atom in our test against measurement. So it makes Cu₂O unstable against CuO and Cu, though the real one is stable.", "r²SCAN puts Cu's and Ag's filled d levels too high, so such a compound's gap is typically 0.8 to 1.5 eV too narrow, and can close."], "caution": "Some of these results are doubtful; see the notes after them.", "values": {"host_band_gap_eV": 3.63, "stable_charges": [2, 0, -1, -2], "further_charges_may_be_stable": true, "transition_levels": [{"charges": "+2/0", "above_valence_band_eV": 0.64, "below_conduction_band_eV": 2.99}, {"charges": "0/-1", "above_valence_band_eV": 0.66, "below_conduction_band_eV": 2.98}, {"charges": "-1/-2", "above_valence_band_eV": 0.76, "below_conduction_band_eV": 2.87}]}, "structure": {"cell": {"a": 22.109, "b": 3.614, "c": 11.298, "beta": 98.62}, "sites": [["Sr", "2a", 0, 0, 0], ["Sr", "4i", 0.0096, 0, 0.3087], ["Sr", "4i", 0.1866, 0, 0.3977], ["Sr", "4i", 0.1862, 0, 0.7251], ["Sr", "4i", 0.1934, 0, 0.0703], ["Cu", "4i", 0.3933, 0, 0.1238], ["Zn", "4i", 0.3899, 0, 0.7972], ["Zn", "4i", 0.3975, 0, 0.4616], ["O", "4i", 0.0811, 0, 0.5906], ["O", "4i", 0.0936, 0, 0.1437], ["O", "4i", 0.2974, 0, 0.7689], ["O", "4i", 0.3033, 0, 0.4297], ["O", "4i", 0.3095, 0, 0.0986], ["O", "4i", 0.4114, 0, 0.6355], ["O", "4i", 0.4748, 0, 0.1497]], "relaxed_in": "r²SCAN", "starting_structure": "a measured one from the Crystallography Open Database"}, "ground_state": {"method": "r²SCAN", "program": "our DFT code", "energy_above_hull_meV_per_atom": 2, "magnetic_order": "none"}, "notes_on_the_results": {"notes": ["Charges from +2 to −2 were calculated, in a supercell of 87 atoms whose images lie 10.8 Å apart. There, at one mean-value k-point, away from Γ, VASP relaxed 31 defect structures with PBEsol, and then, with r²SCAN, the best at each charge that the defect held. A relaxation stops, often at its first step in the second functional, once it is predicted to gain under 4 meV more in the first or 8 meV in the second, and that gain is counted. One that runs out of steps may have up to 50 meV left. The size correction (after Kumagai and Oba) uses a static permittivity of 12.0 to 13.2 by axis. Of two sites it is on the one that is lowest at a charge of −2, by 0.17 eV in PBEsol. Its other charges were started only there, and on another site its levels may differ.", "VASP then ran HSE06 on five of the defect's structures and on the perfect cell, with the atoms held. Those are the states that were stable in r²SCAN or might become so, and the hybrid hasn't tested any other charge. The valence-band top is the perfect cell's highest level, moved by r²SCAN's step from its k-point to the true top, and the gap of 3.6 eV is HSE06's by our DFT code.", "As the Fermi level rises through the gap, the defect's charge goes from +2 to 0, then −1, then −2. (+2/0) lies 0.64 eV above the valence-band top and 2.99 eV below the conduction-band bottom. It takes more than one electron at once (negative U), and there the charge +1 lies 0.89 eV higher. (0/−1) lies 0.66 eV above the valence-band top and 2.98 eV below the conduction-band bottom. (−1/−2) lies 0.76 eV above the valence-band top and 2.87 eV below the conduction-band bottom.", "Counting from the valence-band top, the study from r²SCAN's energies, in the same gap, has (+2/−1) unsettled at 0.50 eV; (−1/−2) at 0.90 eV. That study's energy at a charge of −1 isn't plain r²SCAN's, whose self-interaction tends to spread a carrier. The trapped hole's energy is taken from its orbital, as calculated in the same structure without that carrier.", "At a charge of −2, its 4 nearest O (at first 1.94 to 2.02 Å away) move about 0.15 Å outwards. At a charge of −1, with one unpaired electron and 72% of the atoms' spin on one O, its 4 nearest O (at first 1.94 to 2.02 Å away) move about 0.1 Å outwards. At a charge of 0, one O atom nearby moves 1.6 Å, and then has 1 O at 1.50 Å. At a charge of +2, one O atom nearby moves 1.7 Å, into the empty site, and then has 2 O at 1.48 Å.", "At a charge of +2, HSE06 leaves a force of 1.1 eV/Å, net of any in the perfect cell, on an atom, so that state might gain up to some tenths of an eV by relaxing. With self-interaction taken out, the study in r²SCAN traps a hole 0.90 eV from the valence-band top, at a charge of −1. Methods can differ by half an eV or more on such a carrier, even on one structure.", "The study in r²SCAN has these doubts, which the hybrid hasn't tested. With the Fermi level at the valence-band top, Cu on Zn's site and a distant vacancy of Cu together cost 2.0 eV less, so there this vacancy may turn into such a pair.", "The charge −1 is stable by only 0.05 eV, which is within this method's error, so it may not be stable at all. In the study in r²SCAN, the last hole at a charge of +2 is bound hardly more deeply, if at all, than one that traps itself in the perfect crystal, which gains 0.60 eV with its self-interaction avoided. So it may belong or pass to the host, and that charge may not be stable. HSE06 often makes so wide a gap too narrow, by a few tenths of an eV or, in the widest, by over 2 eV, so levels may lie further from one edge or both than is given, and one just inside the true gap may be missed."]}, "run_times": {"this_property": ["Our DFT code, r²SCAN single point (29 atoms, 40 k-points): 28 s on 4 vCPUs (AMD EPYC).", "Our DFT code, HSE06 single point with band energies (29 atoms, 40 k-points, bands at 2 k-points): 4.3 min on 32 vCPUs (AMD EPYC).", "Our DFT code, r²SCAN single point with band energies (29 atoms, 60 k-points, bands at 4 k-points): 11 s on 16 vCPUs (AMD EPYC).", "Our DFT code, r²SCAN DFPT Γ-point phonons, permittivity and Born charges with their ground state (29 atoms, 40 k-points, further k-points of its own for the field's response): 3.1 min on 16 vCPUs (AMD EPYC).", "pydefect, finite-size charge corrections, 37 runs: 2 to 7 s each on 4 vCPUs, summing to 1.9 min.", "Its runs, timed or not, include those on the perfect crystal, and the semilocal search for the defect's structures."]}}